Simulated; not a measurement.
{"formula": "CdNiF5", "space_group": "C2/c", "property": "magnetic ground state among collinear orders", "method": {"name": "r²SCAN+U (U = 2.4 eV on Ni)", "program": "dft", "known_error": "On oxides and halides with a U in our tests, it told rightly whether a magnet has a net moment or is an antiferromagnet in 158 of 184, missed measured ordered moments by 0.3 μB on average, and gave an order to 10 of 11 that really have none. Its competing phases and elements may have used any of our builds. Put on one zero, their energies agreed within 0.13 meV per atom in nine of ten, but about one magnetic run in fifty ended in another state."}, "notes": ["The moments are spins alone, and a site's is that within a sphere whose radius is about 0.4 of its atom's shortest bond.", "A label such as F3 counts that element's sites, in the structure's order.", "In our tests on five chlorides and bromides, the gap in r²SCAN with a U was up to 1.5 eV too narrow. We have tested no fluoride, whose gap may be several eV too narrow."], "caution": "Some of these results are doubtful; see the notes after them.", "values": {"magnetic_order": "antiferromagnetic", "kind_of_order_is_decided_in_this_method": true, "net_moment_μB_per_formula_unit": 0.0, "site_moments_μB": {"Ni": [0.93, -0.93], "F3": [0.04, -0.04]}, "list_of_orders": [{"order": "the ground state's order (spins opposed in all of the Ni–Ni pairs at 3.80 Å, none at 5.35 Å and all at 5.38 Å)", "energy_meV_per_magnetic_atom": -32}, {"order": "spins opposed in all of the Ni–Ni pairs at 3.80 Å, all at 5.35 Å and none at 5.38 Å", "energy_meV_per_magnetic_atom": -31}, {"order": "spins opposed in all of the Ni–Ni pairs at 3.80 Å, half at 5.35 Å and half at 5.38 Å", "energy_meV_per_magnetic_atom": -31}, {"order": "spins opposed in half of the Ni–Ni pairs at 3.80 Å, half at 5.35 Å and all at 5.38 Å", "energy_meV_per_magnetic_atom": -15.7}, {"order": "parallel spins", "energy_meV_per_magnetic_atom": 0}]}, "structure": {"cell": {"a": 8.814, "b": 6.155, "c": 7.639, "beta": 116.45}, "sites": [["Cd", "4e", 0, 0.4513, 0.25], ["Ni", "4a", 0, 0, 0], ["F", "4e", 0, 0.0837, 0.25], ["F", "8f", 0.0243, 0.2947, 0.9748], ["F", "8f", 0.2245, 0.0344, 0.6228]], "relaxed_in": "r²SCAN+U (U = 2.4 eV on Ni)", "starting_structure": "a guess, made by putting other elements into another crystal's structure, and relaxing or resizing it with learned potentials"}, "ground_state": {"method": "r²SCAN+U", "program": "dft", "energy_above_hull_meV_per_atom": 13}, "notes_on_the_results": {"notes": ["By their coarse meshes of k-points, the list's energies can be several meV off.", "Spins are opposed in all of the Ni–Ni pairs at 3.82 Å and in none at 5.34 Å. The spins form alternating (1 0 −1) layers, 3.5 Å apart. The pairs that F bridges at over 140° are Ni–F–Ni at 3.82 Å (150°), all opposed.", "This is the lowest state found from nine collinear starts. The list's distances and energies, per Ni, are from rougher runs with fewer k-points, on the structure relaxed from parallel spins. With the two compared states relaxed and with the full k-points, this state lies 34 meV per Ni below parallel spins. The list leaves out further states, from −15.3 up.", "The electrons with a U may settle in several states, and this is the lowest that a search found in this cell. A run that starts from free atoms' orbitals, with high parallel spins, ends instead in another insulating state with moments of 2.2 μB. That lies 17 meV per atom above the lowest state that a search of the orbitals finds, with both on a starting guess that a learned potential had relaxed and DFT hadn't."]}}